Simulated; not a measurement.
{"formula": "NpIr2", "space_group": "Fd-3m", "property": "Mössbauer parameters", "of": {"nucleus": "193Ir"}, "method": {"name": "r²SCAN", "program": "dft", "known_error": "These runs use the DFT code's usual PAW data, as the ground state did."}, "notes": ["The hyperfine field rests on the calculated magnetic order, leaves out its orbital and dipolar parts, which can be as large, and isn't given as a value. It has hardly been tested at this nucleus, and may be several times off.", "Spin–orbit coupling is left out, which can move the gradients at and beside Np and Ir. In our tests it moved some heavy elements' by next to nothing, and Bi's in Bi₂Se₃ by over half.", "The gradients are those of the magnetic state, whose order, uneven filling of the orbitals or slight distortion can give a site a gradient or an asymmetry that the structure's symmetry forbids.", "The remaining notes are on the crystal's structure and ground state.", "A partly filled 5f shell has several states in r²SCAN, and a calculation can end in one that is up to 0.1 eV per atom above the lowest, with another gap and another ranking of the magnetic orders. In our tests, r²SCAN's volumes for metals with moments on uranium, plutonium or americium ran from 6% too small to 15% too large.", "The ground state's moments on neptunium are the spins alone, without the orbital moments that spin–orbit coupling brings. The real moments on neptunium, and their order, may be quite different, and in many such metals they vanish.", "DFT can miss strong correlation in the 5f bands of neptunium, so the real states at the Fermi level may be quite different.", "r²SCAN can give a metal moments that are too large, or that the real one lacks, and can choose the wrong order."], "structure": {"origin_choice": 2, "cell": {"a": 7.569}, "sites": [["Np", "8a", 0.125, 0.125, 0.125], ["Ir", "16d", 0.5, 0.5, 0.5]], "relaxed_in": "r²SCAN", "starting_structure": "a measured one from the Crystallography Open Database"}, "values": {"sites": {"Ir": {"isomer_shift_mm_per_s": 1.17, "quadrupole_splitting_mm_per_s": -3.96, "Vzz_1e21_V_per_m2": -25.7, "asymmetry": 0, "Vzz_axis": "along ⟨111⟩", "contact_hyperfine_field_T": null}}}, "ground_state": {"method": "r²SCAN", "program": "dft", "energy_above_hull_meV_per_atom": 0, "magnetic_order": "ferromagnetic"}, "notes_on_the_results": {"notes": ["The parameters are for atoms at rest. Velocities are for the γ ray of 73 keV. The splitting has the sign of eQVzz, for the ground level's tabulated quadrupole moment Q of +751 mb (Stone, IAEA, INDC(NDS)-0833, 2021).", "At Ir the calculation gives a contact hyperfine field of −32.7 T, counted as positive along the crystal's net spin moment.", "By Löwdin's projections in the DFT code, Ir's d orbitals hold 7.88 electrons, and dxy + dx²−y² − (dxz + dyz)/2 − dz² is +0.13, with z along the axis of Vzz. These counts move charge from anions to cations, so they compare only between sites with like neighbours, and to about 0.03 electron. A positive imbalance makes Vzz more positive, but uneven p orbitals, which aren't counted, often outweigh it.", "The isomer shift is against Ir metal, from the density at the nucleus by a straight line that is fitted to the measured shifts of 7 sites. So few sites make the known error itself unsure, and five of them are complex ions, which we calculated in salts of our own choice."]}, "run_times": {"this_property": ["r²SCAN single point with electric field gradients (6 atoms, 15×15×15 k-mesh, spin-polarised): 64 s on 4 vCPUs (Intel Xeon).", "r²SCAN single point with electric field gradients on a coarser k-mesh as a check (6 atoms, 12×12×12 k-mesh, spin-polarised): 2.2 min on 4 vCPUs (Intel Xeon).", "r²SCAN single point (6 atoms, 1,024 k-points, spin-polarised): 37 s on 4 vCPUs (AMD EPYC).", "Together these used 16 vCPU-minutes."]}}